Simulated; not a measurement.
{"property": "binding energies and charge levels of a defect pair", "host": "rutile GeO₂", "formula": "GeO2", "space_group": "P4_2/mnm", "defect": "Sb on a site of Ge next to a vacancy of Ge", "symbol": "Sb_Ge–v_Ge", "method": "The defects' values and the gaps are calculated by DFT, and not measured. The main ones are the hybrid HSE06's, with PBE0's and r²SCAN's beside them where those were obtained. The program is the DFT code (and for some runs version 0.2.0), a plane-wave PAW code, at 420 eV, with one mean-value k-point in each supercell. In every functional the cell is held at r²SCAN's lattice, and the host's sites and the distances between them are r²SCAN's. At each charge r²SCAN relaxed many starts in the small cell (sites, bonds made or broken, spins and random moves), and the best of those in the main cell. HSE06 then relaxed the best few at the charges that might be stable, with further starts where a carrier might settle on one atom. PBE0, whose gap is wider, relaxed HSE06's lowest states again. Charged cells have Kumagai and Oba's correction (Phys. Rev. B 89, 195205), by our own code, with the static permittivity. Band edges are the perfect crystal's in the same functional, a hybrid's from a coarse mesh plus r²SCAN's change to a fine one, and they aren't shifted to the measured gap. As a check of the size, r²SCAN's lowest structures were relaxed again in the large cell. There is no spin–orbit coupling, dispersion term or vibrational energy. Each run's spin is collinear and fixed. Open shells with no net spin were tried only on dangling bonds in a covalent crystal, or where some moments had turned over by themselves. Holes on separate anions were mostly tried only with parallel spins, so their net spin is undecided.", "known_error": "Against 60 measured levels of pairs, most of them in Si and none a deep one in an oxide, this method's HSE06 missed by 0.09 eV on average and by at most 0.42, so close levels or spins may be in the wrong order, and 14 of the 60 came out metastable or at or beyond a band's edge. Against 18 measured binding energies HSE06 missed by 0.21 eV on average and by at most 0.74, nearly always binding too strongly. Other functionals' values weren't checked against measurements. Levels in wide-gap oxides and nitrides are probably less sure, since they move with the share of exact exchange. The large cell moved about 95% of r²SCAN's levels and bindings by 0.09 eV or less, though it tends to move a layered host's further. Searching 61 defects again, with three times the random moves, found a lower state in HSE06 for 5 of them, by 0.2 to 0.5 eV, and at 7 of 183 stable charges.", "definitions": "The two parts are nearest neighbours of their kinds of site, and an interstitial lies beside its partner or on an atom beside it. A binding energy is the separate parts' energy less the pair's, so it's positive where they attract. At a fixed charge the parts share it in the cheapest way that their counted states allow, which may leave a hole (h⁺) or an electron (e⁻) to the crystal. At a given Fermi level each has its own stable charge, and electrons come and go at that level. A neutral defect is the lowest of its neutral state and its charged ones with their carriers given to the crystal, at the band's edge or self-trapped. Each charge has the lowest sites, shape and spin that were found for it, so a level may join states on unlike sites. Levels are thermodynamic. Stable charges, structures and unlabelled values are HSE06's. A level at or just beyond an edge is of a localised state, and may lie inside the real gap, above all where HSE06's is too narrow. Another functional's values are for the same charges, from its own valence band, and may lie outside its own gap. They're left out where no such state was obtained in it, or its lowest isn't counted. A state isn't counted if a carrier has over 30% of its weight spread on the far half of the atoms, so shallow, hydrogen-like levels are missing, and such a donor or acceptor shows as charged across the gap. Nor is one in which the host breaks down at an extreme charge, by joining its anions with more holes than the parts bring or by further atoms leaving their sites, though most that have a milder charge's shape do count, as do most pairs with v_O at +2. Such states weren't searched in full. A state's energy is its cell's less the perfect cell's, with its electrons exchanged at the valence band's top and no reservoir for its atoms. Its nearest atoms are in Å from its middle. An atom's moment is the spin in its share of the cell, which can be a neighbour's dangling bond's. A small v is a vacancy.", "notes_with_values_in_HSE06_unless_they_name_another_method": ["Some of these results are doubtful; see the notes after them."], "band_gap_eV": {"HSE06": 3.74, "PBE0": 4.47, "r2SCAN": 2.52}, "binding_energies": {"at_fixed_charge": [{"reaction": "Sb_Ge(+1) + v_Ge(0) + 2 h⁺ → Sb_Ge–v_Ge(+3)", "doubt": "Undecided, since in HSE06 it would move by -1.9 eV with the rearranged states that aren't counted.", "binding_eV": {"HSE06": 1.53}}, {"reaction": "Sb_Ge(+1) + v_Ge(0) → Sb_Ge–v_Ge(+1)", "binding_eV": {"HSE06": 0.66, "PBE0": 0.67, "r2SCAN": 0.58}}, {"reaction": "Sb_Ge(+1) + v_Ge(-1) → Sb_Ge–v_Ge(0)", "binding_eV": {"HSE06": 1.08, "PBE0": 1.09, "r2SCAN": 1.05, "r2SCAN_in_the_large_cell": 1.04}}, {"reaction": "Sb_Ge(+1) + v_Ge(-3) → Sb_Ge–v_Ge(-2)", "binding_eV": {"HSE06": 1.72, "PBE0": 1.73, "r2SCAN": 1.61, "r2SCAN_in_the_large_cell": 1.67}}, {"reaction": "Sb_Ge(+1) + v_Ge(-4) → Sb_Ge–v_Ge(-3)", "binding_eV": {"HSE06": 1.85, "PBE0": 1.86, "r2SCAN": 1.87, "r2SCAN_in_the_large_cell": 1.98}}], "by_fermi_level_in_HSE06": [{"fermi_level": "the valence band's top", "reaction": "Sb_Ge(+1) + v_Ge(0) → Sb_Ge–v_Ge(+3) + 2 e⁻", "doubt": "Undecided, since in HSE06 it would move by -1.9 eV with the rearranged states that aren't counted.", "binding_eV": {"HSE06": 1.53}}, {"fermi_level": "mid-gap", "reaction": "Sb_Ge(+1) + v_Ge(-3) → Sb_Ge–v_Ge(-2)", "binding_eV": {"HSE06": 1.72}}, {"fermi_level": "the conduction band's bottom", "reaction": "Sb_Ge(+1) + v_Ge(-4) → Sb_Ge–v_Ge(-3)", "binding_eV": {"HSE06": 1.85}}], "between_neutral_defects_in_HSE06": {"binding_eV": {"HSE06": 3.12}, "with_their_carriers_in_the_crystal": ["Sb_Ge(+1)"]}, "further_apart_in_r2SCAN": {"charge": -3, "about": "Some pairings beyond nearest neighbours, on the nearest pair's kinds of site, each relaxed once at its spin, with no search. A negative energy means that it's bound more strongly.", "pairings": [{"sites_apart_Å": 4.41, "energy_above_the_nearest_pair_eV": {"r2SCAN": 0.84}}]}}, "stable_charges_in_HSE06": [3, 1, 0, -2, -3], "charge_transition_levels": [{"transition": "(+3/+1)", "above_valence_band_eV": {"HSE06": 0.43, "r2SCAN": -0.4}, "below_conduction_band_in_HSE06_eV": 3.31}, {"transition": "(+1/0)", "above_valence_band_eV": {"HSE06": 1.28, "PBE0": 1.67, "r2SCAN": 0.31, "r2SCAN_in_the_large_cell": 0.3}, "below_conduction_band_in_HSE06_eV": 2.46}, {"transition": "(0/-2)", "above_valence_band_eV": {"HSE06": 1.47, "PBE0": 1.87, "r2SCAN": 0.46, "r2SCAN_in_the_large_cell": 0.43}, "below_conduction_band_in_HSE06_eV": 2.26}, {"transition": "(-2/-3)", "above_valence_band_eV": {"HSE06": 1.9, "PBE0": 2.29, "r2SCAN": 1.06, "r2SCAN_in_the_large_cell": 1.03}, "below_conduction_band_in_HSE06_eV": 1.84}], "levels_of_metastable_charges_between": [{"transition": "(+3/+2)", "above_valence_band_eV": {"HSE06": 1.32, "r2SCAN": 0.15}, "below_conduction_band_in_HSE06_eV": 2.42}, {"transition": "(0/-1)", "above_valence_band_eV": {"HSE06": 1.58, "r2SCAN": 0.29}, "below_conduction_band_in_HSE06_eV": 2.16}, {"transition": "(-1/-2)", "above_valence_band_eV": {"HSE06": 1.37, "r2SCAN": 0.63}, "below_conduction_band_in_HSE06_eV": 2.37}], "parts_alone": {"Sb_Ge": {"stable_charges_in_HSE06": [1], "charge_transition_levels": []}, "v_Ge": {"stable_charges_in_HSE06": [0, -1, -2, -3, -4], "charge_transition_levels": [{"transition": "(0/-1)", "above_valence_band_eV": {"HSE06": 1.7, "PBE0": 2.09, "r2SCAN": 0.78}, "below_conduction_band_in_HSE06_eV": 2.04}, {"transition": "(-1/-2)", "above_valence_band_eV": {"HSE06": 1.76, "PBE0": 2.14, "r2SCAN": 0.58, "r2SCAN_in_the_large_cell": 0.57}, "below_conduction_band_in_HSE06_eV": 1.98}, {"transition": "(-2/-3)", "above_valence_band_eV": {"HSE06": 1.83, "PBE0": 2.23, "r2SCAN": 0.9, "r2SCAN_in_the_large_cell": 0.9}, "below_conduction_band_in_HSE06_eV": 1.91}, {"transition": "(-3/-4)", "above_valence_band_eV": {"HSE06": 2.03, "PBE0": 2.42, "r2SCAN": 1.32, "r2SCAN_in_the_large_cell": 1.34}, "below_conduction_band_in_HSE06_eV": 1.71}]}}, "states": [{"method": "HSE06", "charge": 3, "stable_for_fermi_levels_eV": [0.0, 0.43], "net_spin_μB": 2, "structure": "One O lies 0.98 Å from a 6-fold site of Ge, with 2 O at 1.27 to 1.38 Å. One Sb lies on a 6-fold site of Ge, with 6 O at 1.85 to 2.09 Å. A 3-fold site of O is empty, 1.69 Å from the O and 4.51 Å from the Sb. Those two atoms are 2.98 Å apart. Its largest moments, in μB, are 0.88 on O, 0.45 on O and 0.41 on O.", "energy_eV": {"HSE06": 2112.44}, "of_which_Kumagai_Oba_correction_eV": 0.74, "nearest_atoms": ["O 0.16 0.39 0.42", "Sb 0.40 -0.68 -2.36", "O 1.40 0.67 0.39", "O -0.44 0.47 -0.83", "O 1.17 -1.52 -0.90", "O 1.19 -1.48 -3.93", "O -1.11 -1.93 -2.36", "O -0.54 0.28 -3.81", "O 1.71 0.82 -2.40", "Ge 0.46 -0.77 3.49", "Ge -2.12 1.84 1.94", "O 1.09 -1.41 2.01", "O -1.10 2.54 0.54", "O -2.70 0.75 3.31", "O -1.03 2.43 3.31", "O -1.14 -1.85 0.51", "O -2.70 0.79 0.54"], "next_state_found": {"method": "HSE06", "higher_by_eV": {"HSE06": 1.29}, "net_spin_μB": 4, "structure": "One Sb lies on a 6-fold site of Ge, with 6 O at 1.87 to 2.01 Å. A 6-fold site of Ge is empty, 2.75 Å from the Sb. Of the host's other atoms, these have drawn together: O–O from 2.42 to 1.21 Å. Of the host's other atoms, these have drawn apart: Ge–O from 1.91 to 2.56 Å, O–Ge from 1.88 to 2.53 Å and Ge–O from 1.91 to 3.05 Å. Its largest moments, in μB, are 1.01 on O, 0.87 on O, 0.87 on O, 0.73 on O and 0.19 on O."}}, {"method": "HSE06", "charge": 2, "stable_for_fermi_levels_eV": null, "net_spin_μB": 3, "structure": "One Sb lies on a 6-fold site of Ge, with 6 O at 1.87 to 2.01 Å. Of the host's other atoms, these have drawn together: O–O from 2.42 to 1.23 Å. Of the host's other atoms, these have drawn apart: Ge–O from 1.91 to 2.86 Å, O–Ge from 1.88 to 2.48 Å and Ge–O from 1.91 to 2.79 Å. Its largest moments, in μB, are 1.08 on O, 0.87 on O and 0.59 on O.", "energy_eV": {"HSE06": 2113.756}, "of_which_Kumagai_Oba_correction_eV": 0.174}, {"method": "HSE06", "charge": 1, "stable_for_fermi_levels_eV": [0.43, 1.28], "net_spin_μB": 0, "structure": "One O lies 0.99 Å from a 6-fold site of Ge, with 2 O at 1.43 Å. One Sb lies on a 6-fold site of Ge, with 6 O at 1.86 to 2.02 Å. A 3-fold site of O is empty, 1.44 Å from the O and 3.32 Å from the Sb. Those two atoms are 3.52 Å apart.", "energy_eV": {"HSE06": 2113.307}, "of_which_Kumagai_Oba_correction_eV": -0.037, "nearest_atoms": ["O 0.14 0.14 1.40", "Sb 0.61 0.60 -2.06", "O 1.29 -0.23 2.15", "O -0.23 1.29 2.15", "O -0.40 1.47 -0.76", "O 1.48 -0.40 -0.76", "O 2.00 2.00 -2.19", "O -0.82 -0.82 -2.23", "O -0.26 1.47 -3.67", "O 1.47 -0.26 -3.67", "Ge -1.64 -1.64 2.27", "Ge -1.72 -1.72 -0.92", "O -2.28 -2.28 0.69", "Ge 0.63 0.63 3.68", "O -0.76 -0.76 3.63", "O -0.23 -2.87 2.10", "O -2.87 -0.23 2.10"], "next_state_found": {"method": "HSE06", "higher_by_eV": {"HSE06": 0.17}, "net_spin_μB": 2, "structure": "One O lies between the sites, with 1 O at 1.21 Å. One Sb lies on a 6-fold site of Ge, with 6 O at 1.87 to 2.01 Å. A 6-fold site of Ge is empty, 1.08 Å from the O and 2.74 Å from the Sb. A 3-fold site of O is empty, 1.34 Å from the O and 3.34 Å from the Sb. The two empty sites are 1.91 Å apart. Those two atoms are 3.36 Å apart. Its largest moments, in μB, are 1.08 on O, 0.62 on O and 0.10 on O."}}, {"method": "HSE06", "charge": 0, "stable_for_fermi_levels_eV": [1.28, 1.47], "net_spin_μB": 1, "structure": "One O lies between the sites, with 1 O at 1.29 Å and 1 Ge at 2.15 Å. One Sb lies on a 6-fold site of Ge, with 6 O at 1.86 to 2.03 Å. A 6-fold site of Ge is empty, 1.58 Å from the O and 2.72 Å from the Sb. A 3-fold site of O is empty, 1.09 Å from the O and 3.32 Å from the Sb. The two empty sites are 1.91 Å apart. Those two atoms are 3.64 Å apart. Its largest moments, in μB, are 0.58 on O and 0.34 on O.", "energy_eV": {"HSE06": 2114.589}, "of_which_Kumagai_Oba_correction_eV": 0, "nearest_atoms": ["O -0.70 0.00 1.15", "Sb 0.68 0.45 -2.19", "O -0.35 0.98 1.90", "O -0.30 1.39 -0.93", "O 1.52 -0.55 -0.87", "O 2.09 1.83 -2.33", "O 2.08 1.85 0.52", "Ge -1.51 -1.74 2.11", "O -0.73 -0.97 -2.36", "O 1.53 -0.42 -3.81", "O -0.19 1.31 -3.81", "O 1.59 -0.51 2.08", "Ge -1.64 -1.87 -1.04", "O -2.19 -2.43 0.56", "O -2.90 -0.42 1.99", "O -0.66 -0.94 3.51", "O -2.46 1.85 0.53"], "next_state_found": {"method": "HSE06", "higher_by_eV": {"HSE06": 0.46}, "net_spin_μB": 1, "structure": "One O lies 0.95 Å from a 6-fold site of Ge, with 1 O at 1.35 Å and 1 Ge at 2.09 Å. One Sb lies on a 6-fold site of Ge, with 6 O at 1.86 to 2.03 Å. A 3-fold site of O is empty, 1.30 Å from the O and 4.31 Å from the Sb. Those two atoms are 3.66 Å apart. Its largest moments, in μB, are 0.67 on O and 0.22 on O."}}, {"method": "HSE06", "charge": -1, "stable_for_fermi_levels_eV": null, "net_spin_μB": 2, "structure": "One Sb lies on a 6-fold site of Ge, with 6 O at 1.86 to 2.03 Å. A 6-fold site of Ge is empty, 2.70 Å from the Sb. Its largest moments, in μB, are 0.89 on O and 0.88 on O.", "energy_eV": {"HSE06": 2116.165}, "of_which_Kumagai_Oba_correction_eV": 0.29}, {"method": "HSE06", "charge": -2, "stable_for_fermi_levels_eV": [1.47, 1.9], "net_spin_μB": 1, "structure": "One Sb lies on a 6-fold site of Ge, with 6 O at 1.85 to 2.04 Å. A 6-fold site of Ge is empty, 2.69 Å from the Sb. Its largest moments, in μB, are 0.88 on O.", "energy_eV": {"HSE06": 2117.538}, "of_which_Kumagai_Oba_correction_eV": 0.843, "nearest_atoms": ["Sb 0.00 0.00 -1.35", "O 0.96 -0.95 -0.07", "O -0.96 0.96 -0.07", "O 0.91 -0.90 2.86", "O -1.40 -1.40 -1.51", "O 1.40 1.39 -1.51", "O 1.40 1.44 1.35", "O -1.43 -1.43 1.33", "O -0.86 0.86 -2.97", "O -1.02 0.82 2.90", "O 0.86 -0.86 -2.97"], "next_state_found": {"method": "HSE06", "higher_by_eV": {"HSE06": 0.26}, "net_spin_μB": 1, "structure": "One Sb lies on a 6-fold site of Ge, with 6 O at 1.86 to 2.03 Å. A 6-fold site of Ge is empty, 2.70 Å from the Sb. Its largest moments, in μB, are 0.86 on O."}}, {"method": "HSE06", "charge": -3, "stable_for_fermi_levels_eV": [1.9, 3.74], "net_spin_μB": 0, "structure": "One Sb lies on a 6-fold site of Ge, with 6 O at 1.85 to 2.04 Å. A 6-fold site of Ge is empty, 2.69 Å from the Sb.", "energy_eV": {"HSE06": 2119.439}, "of_which_Kumagai_Oba_correction_eV": 1.714, "nearest_atoms": ["Sb 0.00 0.00 -1.34", "O 0.96 -0.96 -0.08", "O -0.96 0.96 -0.08", "O 1.40 1.40 -1.51", "O -1.40 -1.40 -1.51", "O 0.92 -0.92 2.87", "O -0.92 0.92 2.87", "O 1.43 1.43 1.33", "O -1.43 -1.43 1.33", "O 0.86 -0.86 -2.98", "O -0.86 0.86 -2.98"]}], "search": {"charges_tried": [-5, -4, -3, -2, -1, 0, 1, 2, 3], "r2SCAN_relaxations_in_the_small_cell": 596, "r2SCAN_relaxations_in_the_main_cell": 49, "HSE06_relaxations": 55}, "host_crystal": {"lattice": "relaxed in r²SCAN", "primitive_cell_Å": ["0.0000 0.0000 2.8698", "4.4105 0.0000 0.0000", "0.0000 4.4105 0.0000"], "atoms_Å": ["Ge 0.0000 0.0000 0.0000", "Ge 2.2052 2.2052 1.4349", "O 1.3496 1.3496 0.0000", "O 3.0609 3.0609 0.0000", "O 0.8556 3.5549 1.4349", "O 3.5549 0.8556 1.4349"], "static_permittivity_in_r2SCAN_xx_yy_zz": [14.1, 14.1, 10.4], "supercells": {"small": {"atoms": 84, "nearest_image_Å": 9.7}, "main": {"atoms": 144, "nearest_image_Å": 12.3, "matrix": [[3, 0, 2], [-3, 2, 0], [-3, 0, 2]], "k_point": [0.23, -0.23, 0.25]}, "large": {"atoms": 360, "nearest_image_Å": 16.4}}}, "notes_on_the_results": {"notes_with_values_in_HSE06_unless_they_name_another_method": ["Sb_Ge–v_Ge(+3) has more of the host's atoms off their sites than at -3, so its further carriers may be held by the rearranged host as much as by the defect.", "Sb_Ge–v_Ge(+3) wasn't searched in full, and its shape wasn't carried to further charges.", "Sb_Ge–v_Ge(+1) has more of the host's atoms off their sites than at -3, so its further carriers may be held by the rearranged host as much as by the defect.", "Sb_Ge–v_Ge(0) has more of the host's atoms off their sites than at -3, so its further carriers may be held by the rearranged host as much as by the defect.", "Sb_Ge–v_Ge(+2) has a state in which atoms of the host have joined or left their sites to take the further holes, which isn't counted. It would lie under the less positive charges for a Fermi level below 0.53 eV.", "v_Ge(0) is metastable: in r²SCAN the same atoms are 0.27 eV lower as another defect, which isn't counted and wasn't itself searched. There: One O lies 0.83 Å from a 6-fold site of Ge, with 2 O at 1.37 to 1.53 Å. A 3-fold site of O is empty, 1.73 Å from the O.", "v_Ge(0) has more of the host's atoms off their sites than at -4, so its further carriers may be held by the rearranged host as much as by the defect.", "v_Ge(-1) has more of the host's atoms off their sites than at -4, so its further carriers may be held by the rearranged host as much as by the defect.", "v_Ge(-4) has a charge correction of 3.1 eV, so its energy is less sure.", "In r²SCAN, at some Fermi levels, the atoms of v_Ge are lower as another defect of charge +1, which isn't counted. There: One O lies 0.68 Å from a 6-fold site of Ge, with 2 O at 1.40 to 1.43 Å. A 3-fold site of O is empty, 1.97 Å from the O. Its largest moments, in μB, are 0.48 on O and 0.29 on O.", "v_Ge(+1) has a state in which atoms of the host have joined or left their sites to take the further holes, which isn't counted. It would lie under the less positive charges for a Fermi level below 1.40 eV.", "v_Ge(+2) has a state in which atoms of the host have joined or left their sites to take the further holes, which isn't counted. It would lie under the less positive charges for a Fermi level below 0.95 eV."]}, "run_times": ["search of many r²SCAN relaxations, four at a time, in the small cell, 15 runs (83 to 84 atoms): 808 to 4,580 s each on 16 vCPUs (AMD EPYC, Intel Xeon).", "r²SCAN relaxation, in the main cell, 51 runs: 38 to 376 s each on 8 vCPUs (AMD EPYC, Intel Xeon).", "HSE06 band edges, in the primitive cell (6 atoms): 9 s on 32 vCPUs (AMD EPYC).", "r²SCAN band edges, in the primitive cell, 2 runs (6 atoms): 5 to 11 s each on 32 vCPUs (AMD EPYC).", "HSE06 relaxation, in the main cell, 56 runs: 5 to 35 s each on one H100.", "r²SCAN relaxation, in the large cell, 5 runs: 5 to 15 s each on one H100.", "PBE0 relaxation, in the main cell, 5 runs: 5 to 9 s each on one H100.", "PBE0 band edges, in the primitive cell (6 atoms): 12 s on 32 vCPUs (AMD EPYC)."]}